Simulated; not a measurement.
{"formula": "PtAgAu6", "space_group": "P4/mmm", "property": "Mössbauer parameters", "of": {"nucleus": "197Au"}, "method": {"name": "r²SCAN", "program": "dft", "known_error": "Those of linear gold(I) were 11 to 38% too small, and those of square-planar gold(III) up to 1.9 mm/s off, most of all where the measured one is near zero."}, "notes": ["Spin–orbit coupling is left out, which can move the gradients at and beside Pt and Au. In our tests it moved some heavy elements' by next to nothing, and Bi's in Bi₂Se₃ by over half."], "structure": {"cell": {"a": 5.758, "c": 4.142}, "sites": [["Pt", "1a", 0, 0, 0], ["Ag", "1c", 0.5, 0.5, 0], ["Au", "2f", 0, 0.5, 0], ["Au", "4k", 0.2486, 0.2486, 0.5]], "relaxed_in": "r²SCAN", "starting_structure": "a calculated one from the Alexandria database"}, "values": {"sites": {"Au1": {"isomer_shift_mm_per_s": null, "quadrupole_splitting_mm_per_s": -0.78, "Vzz_1e21_V_per_m2": -7.11, "asymmetry": 0.45, "Vzz_axis": "at right angles to c (towards a neighbouring Pt)"}, "Au2": {"isomer_shift_mm_per_s": null, "quadrupole_splitting_mm_per_s": 0.25, "Vzz_1e21_V_per_m2": 2.31, "asymmetry": 0.24, "Vzz_axis": "at right angles to c"}}}, "ground_state": {"method": "r²SCAN", "program": "dft", "energy_above_hull_meV_per_atom": 10, "magnetic_order": "none"}, "notes_on_the_results": {"notes": ["The parameters are for atoms at rest. Velocities are for the γ ray of 77.3 keV. The splitting has the sign of eQVzz, for the ground level's tabulated quadrupole moment Q of +547 mb (Stone, IAEA, INDC(NDS)-0833, 2021). A site's number counts its element's sites in the structure's order.", "At Au1 the isomer shift comes out as −0.43 mm/s.", "At Au2 the isomer shift comes out as −0.55 mm/s.", "By Löwdin's projections in the DFT code, Au1's d orbitals hold 9.77 electrons, and dxy + dx²−y² − (dxz + dyz)/2 − dz² is +0.02, with z along the axis of Vzz; Au2's d orbitals hold 9.77 electrons, and dxy + dx²−y² − (dxz + dyz)/2 − dz² is 0.00, with z along the axis of Vzz. These counts move charge from anions to cations, so they compare only between sites with like neighbours, and to about 0.03 electron. A positive imbalance makes Vzz more positive, but uneven p orbitals, which aren't counted, often outweigh it.", "The isomer shift is against a source in Pt, from the density at the nucleus by a straight line that is fitted to the measured shifts of 12 sites. It misses those by nearly a fifth of their range, so the shift isn't given as a value."]}, "run_times": {"this_property": ["r²SCAN single point with electric field gradients (8 atoms, 2,744 k-points): 78 s on 4 vCPUs (Intel Xeon).", "r²SCAN single point with electric field gradients on a coarser k-mesh as a check (8 atoms, 1,408 k-points): 24 s on 4 vCPUs (Intel Xeon).", "r²SCAN single point (8 atoms, 648 k-points): 28 s on 4 vCPUs (AMD EPYC).", "Together these used 8.7 vCPU-minutes."]}}